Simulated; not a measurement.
{"material": "amorphous SiO₂/largely crystalline HfO₂ with an oxide layer of 75% Na and 25% Ti", "family": "dipole layers between amorphous silica and largely crystalline hafnia", "design": {"dopant": "Ti", "codopant": "Na", "share": 75}, "added_cations_1e14_per_cm2": {"Na": 5.44, "Ti": 1.81}, "method": "Learned potentials made this structure. NEP89 quenched the two films, and PET-MAD relaxed them, and then, with every mass set to 25 u, melted the middle of the stack at 5000 K, held it at 3200 K for 4.5 ps, cooled it to 1400 K in 9 ps and then to 100 K, and relaxed it. r²SCAN at 500 eV (PAW, Γ point, dipole correction) then relaxed it for up to 12 steps, towards 0.12 eV/Å. Atoms tagged 0 stayed where the potentials put them, and those tagged 2 moved as one body. The undoped stacks' and crystalline oxides' values were calculated beforehand in the DFT code, with the same PAW files. A threshold shift is the vacuum step of a blank, which is the same stack with a layer of HfO₂, less this stack's.", "check_against_measurements": "This method missed its check: for six elements, differences between mean shifts were 0.32 V off, where 0.25 was allowed and predicting no change gives 0.44. That supports a large change's direction, and not its size. The other quantities are unchecked. No measured shift was compared for Na. Measured with Ti alone, in other stacks: about +0.25 V for 1 nm of its oxide (Maeng et al., Applied Physics Letters 96, 082905, 2010).", "limits": "There is no silicon channel, gate metal or fixed charge, and the layer was put at the interface by hand. The potentials have no explicit long-range electrostatics. PET-MAD's energies favour large dipoles more than r²SCAN's do, so it probably exaggerates differences between layers. The slab's free faces can set its gap. The melt's height is fixed by an assumed volume for each oxide, which the added thickness mostly repeats.", "note": "This is one small glass. Its step scatters from glass to glass by 0.6 to 1.2 V, depending on the layer, so only the mean of many is a prediction. A state's shares are as the DFT code divides it among the atoms, and another division would give other shares.", "zero_of_the_shifts": "The blank only adds HfO₂ to HfO₂, which should shift nothing, yet its vacuum step lies 0.26 ± 0.05 V from that of the stack with no layer, for an unknown cause. So the zero of these shifts is unsure by about that much, and those from the blank were mostly more negative than the measured ones.", "threshold_shift_of_all_cells_V": {"mean": -1.309, "standard_error": 0.075, "cells": 128, "mean_from_the_stack_with_no_layer": -1.045}, "r2SCAN": {"vacuum_step_hafnia_less_silica_eV": 0.849, "slab_gap_eV": 2.881, "highest_filled_state_shares": {"O": 0.95, "Si": 0.0, "Hf": 0.05, "Na": 0.0, "Ti": 0.0}, "lowest_empty_state_shares": {"O": 0.22, "Si": 0.02, "Hf": 0.02, "Na": 0.0, "Ti": 0.75}, "threshold_shift_V": -1.583, "largest_force_left_eV_per_angstrom": 0.228, "dopants": {"Na": {"effective_coordination_number": 4.84, "oxygen_bond_angstrom": 2.502, "share_of_its_oxygens_on_Si": 0.43, "share_of_its_oxygens_on_Hf": 0.8}, "Ti": {"effective_coordination_number": 3.94, "oxygen_bond_angstrom": 1.813, "share_of_its_oxygens_on_Si": 0.5, "share_of_its_oxygens_on_Hf": 0.5}}, "Si_O_Si_bridges": 40, "oxygens_on_one_Si": 16, "O_O_bonds": 0}, "structure_from_the_learned_potentials": {"cell_angstrom": [10.5, 10.5, 29.0], "elements": "O O Si O O O O O O O Si O O O Si Si O O Si Si O O Si Si O O Si O Si Si O Si Si Si Si Si O Si Si O Si O Si O O O O O Si O O O O O O Si O O O O O O O Si O O Si O O O O O O Hf Hf Hf O O O Hf O O O O O Hf O O O Hf Hf Hf O O O Hf O O O O O Hf O O O O O O O Hf O O O O Hf O Hf O O Hf Hf O O O Hf O O O O O Hf O Hf Hf Hf Hf O Hf O O O Hf O Hf O Na O Na Na Ti O O Ti Na Na O O Na O", "tags": "101000101101001011110110100000111000111111111010111100001000001000010111221122212111221111121222212112122121221211111212211122222221111211122221111111111111111", "positions_angstrom": [[8.063, 8.627, 10.289], [10.096, 2.97, 6.383], [1.317, 9.838, 11.599], [10.276, 7.886, 8.506], [8.275, 9.634, 7.863], [0.673, 5.413, 7.625], [8.157, 4.363, 10.796], [6.567, 9.819, 5.718], [1.174, 6.325, 10.065], [0.997, 0.617, 12.485], [7.968, 6.648, 6.732], [4.821, 2.995, 13.488], [10.433, 0.871, 7.928], [6.603, 4.826, 8.724], [6.988, 7.874, 11.319], [10.237, 1.318, 6.373], [10.407, 4.222, 14.173], [7.825, 10.207, 12.384], [5.164, 2.756, 11.942], [2.244, 5.66, 11.088], [8.426, 7.992, 5.876], [3.804, 2.082, 11.308], [3.512, 2.419, 14.348], [3.906, 7.888, 8.282], [3.521, 6.693, 11.286], [9.047, 0.356, 5.749], [1.273, 0.52, 8.759], [5.052, 3.951, 6.903], [8.095, 9.594, 6.25], [8.754, 8.41, 8.815], [5.582, 4.104, 11.158], [3.962, 8.244, 11.225], [3.092, 2.749, 10.005], [2.573, 0.771, 6.219], [4.541, 2.48, 7.354], [5.128, 10.182, 6.383], [2.86, 9.249, 11.865], [7.907, 1.244, 11.887], [10.011, 1.036, 16.557], [4.15, 6.571, 17.057], [6.727, 4.933, 10.335], [5.514, 8.568, 11.698], [0.815, 5.524, 13.973], [2.766, 4.292, 10.336], [1.616, 5.488, 12.538], [2.347, 10.496, 7.654], [2.156, 2.926, 13.719], [4.578, 6.407, 8.133], [9.292, 3.268, 10.35], [10.479, 3.229, 11.408], [6.5, 6.481, 10.677], [6.303, 1.63, 11.708], [7.896, 7.128, 8.301], [5.435, 1.147, 7.065], [3.135, 2.264, 6.557], [9.962, 4.317, 7.346], [8.577, 1.756, 10.493], [4.354, 2.448, 8.96], [2.32, 7.533, 8.044], [6.473, 6.124, 6.375], [8.878, 5.3, 6.622], [1.109, 0.936, 5.538], [4.092, 8.694, 9.66], [0.96, 6.769, 8.519], [9.624, 3.639, 8.792], [4.681, 8.892, 7.269], [5.628, 5.337, 7.526], [1.846, 1.92, 9.416], [3.78, 10.468, 5.459], [0.254, 8.67, 11.965], [8.554, 1.878, 13.251], [1.119, 10.003, 9.976], [5.987, 5.782, 21.53], [7.242, 2.28, 23.111], [7.602, 5.586, 17.211], [4.173, 2.345, 19.098], [8.71, 5.784, 21.717], [5.988, 2.281, 21.529], [5.95, 0.532, 23.486], [9.186, 8.603, 16.586], [5.948, 7.537, 23.486], [1.853, 0.26, 19.492], [2.38, 2.666, 18.432], [2.089, 5.709, 18.383], [0.695, 4.033, 23.478], [9.826, 7.533, 22.004], [6.17, 9.284, 14.786], [9.364, 5.314, 17.939], [6.104, 1.317, 15.286], [2.239, 7.141, 16.653], [0.235, 2.439, 13.305], [7.244, 9.279, 23.111], [9.837, 0.595, 19.894], [3.462, 2.283, 21.726], [5.99, 9.278, 21.528], [9.824, 4.033, 22.003], [0.696, 0.532, 23.479], [8.78, 9.031, 18.422], [8.712, 9.282, 21.718], [4.408, 4.134, 19.854], [10.11, 2.206, 17.658], [4.574, 7.535, 22.016], [1.995, 8.42, 18.425], [8.391, 7.531, 23.534], [3.136, 4.033, 23.538], [0.263, 10.176, 17.092], [5.948, 4.035, 23.486], [10.331, 3.888, 19.915], [8.389, 4.033, 23.53], [1.987, 9.282, 23.111], [0.216, 7.47, 16.833], [0.694, 7.532, 23.479], [3.001, 8.611, 15.448], [7.755, 7.239, 16.206], [4.453, 9.933, 15.59], [6.789, 4.303, 15.899], [0.706, 2.076, 19.378], [0.738, 5.777, 21.522], [10.276, 6.794, 13.886], [1.988, 5.78, 23.11], [7.243, 5.783, 23.111], [10.163, 7.499, 19.916], [4.295, 10.147, 17.522], [3.481, 0.804, 14.523], [9.825, 0.534, 22.005], [3.46, 9.285, 21.726], [3.136, 0.533, 23.541], [3.46, 5.784, 21.724], [0.735, 2.281, 21.524], [8.391, 0.531, 23.533], [4.576, 0.534, 22.017], [4.587, 0.599, 19.948], [7.581, 0.162, 14.474], [0.216, 9.348, 19.157], [3.456, 9.516, 19.214], [4.576, 4.035, 22.014], [9.233, 9.264, 14.527], [4.353, 5.985, 18.895], [4.394, 7.737, 19.839], [0.737, 9.278, 21.524], [8.708, 2.282, 21.717], [1.989, 2.282, 23.11], [3.134, 7.533, 23.539], [0.299, 5.726, 19.232], [6.34, 5.966, 18.625], [5.31, 0.332, 9.97], [5.744, 2.529, 17.89], [7.68, 1.784, 19.53], [1.402, 10.128, 14.703], [9.459, 8.144, 13.109], [1.826, 5.76, 15.208], [0.162, 1.509, 15.158], [5.715, 2.877, 16.118], [7.108, 8.154, 19.723], [1.528, 3.682, 16.418], [7.776, 7.488, 12.669], [8.494, 0.456, 16.266], [6.277, 7.013, 14.504], [3.884, 3.072, 15.81]]}, "structure_after_r2SCAN": {"cell_angstrom": [10.5, 10.5, 29.0], "elements": "O O Si O O O O O O O Si O O O Si Si O O Si Si O O Si Si O O Si O Si Si O Si Si Si Si Si O Si Si O Si O Si O O O O O Si O O O O O O Si O O O O O O O Si O O Si O O O O O O Hf Hf Hf O O O Hf O O O O O Hf O O O Hf Hf Hf O O O Hf O O O O O Hf O O O O O O O Hf O O O O Hf O Hf O O Hf Hf O O O Hf O O O O O Hf O Hf Hf Hf Hf O Hf O O O Hf O Hf O Na O Na Na Ti O O Ti Na Na O O Na O", "tags": "101000101101001011110110100000111000111111111010111100001000001000010111221122212111221111121222212112122121221211111212211122222221111211122221111111111111111", "positions_angstrom": [[8.069, 8.655, 10.28], [10.096, 2.97, 6.383], [1.375, 9.853, 11.576], [10.276, 7.886, 8.506], [8.275, 9.634, 7.863], [0.673, 5.413, 7.625], [8.214, 4.36, 10.792], [6.567, 9.819, 5.718], [1.209, 6.295, 10.054], [1.142, 0.693, 12.39], [7.968, 6.648, 6.732], [5.05, 3.011, 13.418], [10.433, 0.871, 7.928], [6.603, 4.826, 8.724], [7.07, 7.87, 11.37], [10.237, 1.318, 6.373], [10.685, 4.271, 14.292], [8.061, 10.25, 12.485], [5.313, 2.716, 11.88], [2.296, 5.653, 11.085], [8.426, 7.992, 5.876], [3.937, 2.021, 11.292], [3.749, 2.51, 14.32], [3.906, 7.888, 8.282], [3.589, 6.679, 11.205], [9.047, 0.356, 5.749], [1.273, 0.52, 8.759], [5.052, 3.951, 6.903], [8.095, 9.594, 6.25], [8.754, 8.41, 8.815], [5.64, 4.07, 11.077], [4.027, 8.23, 11.217], [3.134, 2.711, 10.048], [2.573, 0.771, 6.219], [4.541, 2.48, 7.354], [5.128, 10.182, 6.383], [2.911, 9.23, 11.845], [8.09, 1.266, 11.937], [10.458, 1.104, 16.521], [4.719, 6.625, 16.93], [6.789, 4.936, 10.329], [5.576, 8.566, 11.697], [1.032, 5.615, 14.052], [2.804, 4.252, 10.391], [1.727, 5.561, 12.562], [2.347, 10.496, 7.654], [2.401, 2.98, 13.633], [4.578, 6.407, 8.133], [9.388, 3.3, 10.377], [10.6, 3.365, 11.406], [6.598, 6.473, 10.72], [6.482, 1.617, 11.658], [7.896, 7.128, 8.301], [5.435, 1.147, 7.065], [3.135, 2.264, 6.557], [9.962, 4.317, 7.346], [8.776, 1.758, 10.538], [4.354, 2.448, 8.96], [2.32, 7.533, 8.044], [6.473, 6.124, 6.375], [8.878, 5.3, 6.622], [1.109, 0.936, 5.538], [4.14, 8.696, 9.651], [0.96, 6.769, 8.519], [9.624, 3.639, 8.792], [4.681, 8.892, 7.269], [5.628, 5.337, 7.526], [1.873, 1.894, 9.451], [3.78, 10.468, 5.459], [0.315, 8.707, 12.008], [8.742, 1.978, 13.261], [1.139, 9.968, 9.95], [6.794, 5.894, 21.48], [8.048, 2.392, 23.061], [8.205, 5.436, 17.123], [4.741, 2.452, 19.206], [9.517, 5.896, 21.666], [6.794, 2.393, 21.479], [6.756, 0.644, 23.436], [9.659, 8.578, 16.661], [6.755, 7.649, 23.435], [2.569, 0.374, 19.385], [3.006, 2.828, 18.457], [2.725, 5.797, 18.328], [1.502, 4.145, 23.427], [10.633, 7.645, 21.954], [6.62, 9.36, 14.915], [9.979, 5.319, 17.879], [6.383, 1.393, 15.248], [2.796, 7.249, 16.644], [0.463, 2.536, 13.29], [8.051, 9.391, 23.061], [10.565, 0.628, 19.819], [4.269, 2.395, 21.675], [6.797, 9.39, 21.477], [10.631, 4.145, 21.953], [1.502, 0.644, 23.428], [9.266, 9.11, 18.46], [9.518, 9.394, 21.667], [5.089, 4.267, 19.829], [10.829, 2.287, 17.54], [5.381, 7.647, 21.965], [2.722, 8.519, 18.372], [9.198, 7.643, 23.484], [3.943, 4.145, 23.487], [0.72, 10.216, 16.982], [6.755, 4.147, 23.436], [11.064, 4.012, 19.86], [9.196, 4.145, 23.479], [2.793, 9.394, 23.061], [0.756, 7.58, 17.122], [1.501, 7.644, 23.428], [3.504, 8.699, 15.414], [8.313, 7.155, 16.249], [4.904, 10.107, 15.585], [7.201, 4.324, 15.77], [1.327, 2.186, 19.322], [1.544, 5.889, 21.471], [10.449, 6.849, 13.985], [2.795, 5.892, 23.06], [8.05, 5.895, 23.06], [10.845, 7.617, 19.865], [4.93, 10.173, 17.501], [3.741, 0.912, 14.57], [10.632, 0.646, 21.955], [4.266, 9.397, 21.675], [3.942, 0.645, 23.49], [4.267, 5.896, 21.674], [1.541, 2.393, 21.473], [9.198, 0.643, 23.482], [5.382, 0.646, 21.966], [5.38, 0.662, 19.883], [7.977, 0.29, 14.6], [0.908, 9.41, 19.019], [4.17, 9.607, 19.238], [5.383, 4.147, 21.964], [9.531, 9.321, 14.636], [4.95, 6.058, 18.813], [5.124, 7.789, 19.764], [1.543, 9.39, 21.473], [9.514, 2.394, 21.667], [2.795, 2.394, 23.059], [3.941, 7.645, 23.488], [0.924, 5.843, 19.149], [6.926, 5.907, 18.478], [5.408, 0.259, 10.065], [6.068, 2.659, 17.766], [8.061, 0.381, 19.468], [1.813, 10.166, 14.612], [9.576, 8.187, 13.217], [2.108, 5.927, 15.215], [0.419, 1.468, 15.017], [6.006, 3.008, 16.031], [7.924, 7.62, 19.811], [1.98, 3.862, 16.517], [7.92, 7.533, 12.686], [8.877, 0.647, 16.397], [6.308, 7.074, 15.14], [4.163, 3.259, 15.715]]}, "run_times": ["melt and quench of 2 cells with the learned potential PET-MAD, 64 runs (159 atoms): 2,550 to 6,234 s each on 4 vCPUs (AMD EPYC, Intel Xeon).", "r²SCAN relaxation, 128 runs (159 atoms): 99 to 938 s each on 16 vCPUs (AMD EPYC, Intel Xeon).", "HSE06 single point, 4 runs (159 atoms): 542 to 815 s each on 16 vCPUs (AMD EPYC, Intel Xeon)."]}